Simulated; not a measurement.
{"formula": "SrCaNF", "space_group": "R3m", "property": "point defect", "of": {"defect": "La on Sr's site"}, "method": {"name": "r²SCAN supercell at one k-point, searched from several starting structures in PBEsol, corrected for its size, and set against HSE06's band edges", "program": "VASP 6.6.1, with our DFT code for the band edges and the permittivity, and pydefect 0.10.1 for the correction"}, "notes": ["Charges from +1 to −1 were calculated, in a supercell of 48 atoms whose images lie 9.6 Å apart. There, at one mean-value k-point, away from Γ, VASP relaxed eleven defect structures with PBEsol, and then, with r²SCAN, the best at each charge that the defect held. A relaxation stops, often at its first step in the second functional, once it is predicted to gain under 4 meV more in the first or 8 meV in the second, and that gain is counted. One that runs out of steps may have up to 50 meV left. The size correction (after Kumagai and Oba) uses a static permittivity of 12 to 22 by axis.", "The remaining notes are on the crystal's structure and ground state.", "The gap in r²SCAN is typically 20 to 30% too narrow, by our tests."], "caution": "Some of these results are doubtful; see the notes after them.", "structure": {"cell": {"a": 3.644, "c": 17.791}, "sites": [["Sr", "3a", 0, 0, 0], ["Ca", "3a", 0, 0, 0.4805], ["N", "3a", 0, 0, 0.7462], ["F", "3a", 0, 0, 0.2378]], "relaxed_in": "r²SCAN", "starting_structure": "a calculated one from the Open Quantum Materials Database"}, "values": {"host_band_gap_eV": 2.85, "stable_charges": [1, 0], "further_charges_may_be_stable": true, "transition_levels": [{"charges": "+1/0", "above_valence_band_eV": null, "below_conduction_band_eV": null}], "formation_energy_with_fermi_level_at_valence_band_top_eV": {"+1": -1.75, "0": null, "-1": 3.63}, "formation_energy_with_fermi_level_in_mid_gap_eV": -0.33, "growth_for_these_energies": {"favours_the_defect": "most", "chemical_potentials_from_elements_at_0_K_eV": {"La": -1.5, "Sr": -0.24}, "in_equilibrium_with": ["the phases into which the crystal would decompose, in its place", "solid Sr₂NF (structure by analogy)", "solid SrF₂ from the Materials Project", "solid LaN from our own calculations", "solid Sr₂N from the Materials Project"]}, "unpaired_electrons": {"+1": 0, "0": 1}}, "ground_state": {"method": "r²SCAN", "program": "our DFT code", "energy_above_hull_meV_per_atom": 21, "magnetic_order": "none"}, "notes_on_the_results": {"notes": ["Aligned by the mean electrostatic potential, HSE06's valence-band top lies 0.52 eV below r²SCAN's, and its conduction-band bottom 0.12 eV above r²SCAN's, whose gap is 2.21 eV with the supercell's settings. Unless it is said below, a deep level stays put while those edges move, so its depth changes by that edge's shift.", "It isn't known whether the defect can turn negative.", "At a charge of +1, it has 3 N at 2.35 Å and 3 F at 2.84 Å, where Sr had 3 N at 2.54 Å and 3 F at 2.70 Å. At a charge of 0 the defect has the localised electron. 27% of its orbital is on one La, with 14% on one Ca and 22% in all on two Sr nearby. The La's 3 bonds to N, of 2.35 Å, lengthen by between 0.00 and 0.06 Å, and its 3 bonds to F, of 2.84 Å, lengthen by between 0.06 and 0.15 Å.", "At a charge of −1 it or the atoms near it can rearrange, but the best such structure that was found misses being stable by 0.03 eV where it comes nearest: it has 3 N at 2.33 to 2.40 Å, where Sr had 3 N at 2.54 Å and 3 F at 2.70 Å (of which 3 F are now 2.96 to 4.55 Å away), and one F atom has moved 2.3 Å away from the defect's site.", "These energies put the crystal 21 meV per atom above its competing phases of other formulas, which is within the functional's error, so it is taken as level with them, which narrows the chemical potentials' range or fixes them.", "The following capture's numbers are only for information, and aren't settled, since the energy of one of its two charges isn't. At a charge of 0 the defect can capture a hole from the valence-band top, which frees 2.51 eV. The atoms then move, by 3.0 amu^½ Å in mass-weighted distance, and give 0.85 eV to phonons, so the emission peaks at 1.66 eV. Of that relaxation, 0.35 eV is the correction for the cell's size, mostly for the ions' polarisation beyond it. The motion and its forces are only those within the cell. By the forces that set off that motion, the phonons' mean energy is 36 meV, and so the Huang–Rhys factor is 24. That makes the band 0.41 eV wide at half its height in the cold, and 0.53 eV at 300 K. The two states' parabolas cross 0.81 eV up, which is the classical barrier to capture without light. Any error in HSE06's gap passes into these energies.", "Where La has a partly filled d or f shell, its levels are less sure, since r²SCAN misplaces such a shell. At a charge of −1 the extra electrons spread widely from each of the search's usual starting structures that settled in PBEsol, whose conduction band lies too low. So four distorted starting structures were relaxed again at a k-point where that band lies 0.29 eV higher. The lowest structure that kept those electrons localised was relaxed in r²SCAN at the usual k-point, and kept them there too.", "At a charge of 0 the electron settles on La, whose empty 4f levels r²SCAN puts too low, so that charge's energy and levels aren't settled.", "These numbers aren't settled, and are only for information. With the Fermi level at the valence-band top, the formation energy came out at 0.76 eV at a charge of 0. A localised carrier's energy is from an orbital of the distorted cell without it, and moves with its band edge from r²SCAN to HSE06. Counted from the valence-band top, the runs put the level (+1/0) at 2.51 eV.", "F₂ and N₂ are taken as no richer than at 1000 K and 1 bar, and all else is at 0 K. With the Fermi level less than 1.75 eV above the valence-band top its energy is below zero, so it would form until it had pushed the Fermi level back.", "Only the nearest neighbours are listed, so longer bonds may be left out. HSE06 often makes so wide a gap too narrow, by a few tenths of an eV or, in the widest, by over 2 eV, so levels may lie further from one edge or both than is given, and one just inside the true gap may be missed. The edges' error also passes into the formation energies of charged states, and of those with a shallow or localised carrier."], "on_the_method": {"known_error": "Twenty donors' levels were 0.15 eV from measured ones on average, but the seven deeper than 0.1 eV were 0.4 off and the worst 1.4; formation energies were 0.5 eV off for Schottky and Frenkel pairs, nearly all in halides, and a like calculation of neutral oxygen vacancies was 0.8 eV off."}}, "run_times": {"this_property": ["Our DFT code, r²SCAN single point (4 atoms, 196 k-points): 6 s on 4 vCPUs (Intel Xeon).", "Our DFT code, HSE06 single point with band energies (4 atoms, 196 k-points, bands at 2 k-points): 16 s on 16 vCPUs (AMD EPYC).", "Our DFT code, r²SCAN single point with band energies (4 atoms, 256 k-points, bands at 4 k-points): 6 s on 4 vCPUs (Intel Xeon).", "Our DFT code, r²SCAN DFPT Γ-point phonons, permittivity and Born charges with their ground state (4 atoms, 242 k-points, further k-points of its own for the field's response): 27 s on 4 vCPUs (Intel Xeon).", "pydefect, finite-size charge corrections, 18 runs: 1 to 4 s each on 4 vCPUs, summing to 30 s.", "Its runs, timed or not, include those on the perfect crystal, and any on an element, but not those behind its hull of competing phases."]}}